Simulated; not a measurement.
{"title": "N in place of Si, by its depth in H-covered 4H-SiC(000-1)", "sort": "surface segregation", "process": "epitaxy on 4H-SiC from the vapour, or its doping, pretreatment or contamination", "equation": "N (deep) + Si (shallow) → N (shallow) + Si (deep)", "surface": "H-covered 4H-SiC(000-1): the face that ends in C. Each dangling bond bears H.", "series": [{"series": "surface segregation, as the dopant changes (its sublattice: Si sites; crystal: 4H-SiC; face: (000-1); cover: H)", "what_changes": "the dopant", "here": "N"}, {"series": "surface segregation, as its sublattice changes (dopant: N; crystal: 4H-SiC; face: (000-1); cover: H)", "what_changes": "its sublattice", "here": "Si sites"}, {"series": "surface segregation, as the face changes (dopant: N; its sublattice: Si sites; crystal: 4H-SiC; cover: H)", "what_changes": "the face", "here": "(000-1)"}], "method": {"slab": "The slab has 10 atomic layers, and was built at the bulk's r²SCAN+rVV10 lattice constants. Its lowest two layers are held, as is the underside's ending of H. The top's reconstruction and cover were chosen, and weren't tested against others. The dopant was relaxed from the lattice's sites, and from those with four neighbours in the lattice also with one bond stretched. No other form, such as an interstitial, was searched for. For this record DFT relaxed all but the 36 held atoms of the slab's 144 (Si₅₉C₆₀H₂₄N), in a periodic cell of 10.65 by 10.65 Å at 120° (0.98 nm²) that is 25 Å high. Any DFT that went into making the slab beforehand, as for its lattice constants, was done in our DFT code, another plane-wave PAW code.", "dft": "Plane-wave PAW DFT in VASP 6.6.1, with a cutoff of 500 eV, a 2×2 mesh of k-points shifted from Γ by 0.5 and 0.5 of a step, Gaussian smearing of 0.02 eV and a dipole correction. The PAW datasets are VASP's C_GW_new, H_GW, N_GW_new and Si, whose projectors are applied in real space on slabs. Structures were converged on r²SCAN+rVV10's own forces, to 0.03 eV/Å unless a doubt says otherwise, by our optimiser, in which a learned potential only chooses the next point. Each energy is then a single point from a fresh start, with its total moment held at a whole number. Where a closed shell on a slab had orbitals that polarise easily, or a narrow gap, a start with opposed moments was tried too, and a triplet if that won, if the gap was narrow or, in r²SCAN+rVV10, if one atom had filled and empty levels close together. A molecule with a small gap was tried at other total moments. Other methods began from r²SCAN+rVV10's moments, and on a slab kept an open shell's total. The lowest state is given, and that search can miss a lower one. The values in HSE06-D3(BJ), rev-vdW-DF2 and RPBE are such single points on r²SCAN+rVV10's structures, and not those methods' own minima or saddles. RPBE has no dispersion term, so can put a state that dispersion binds, as it does a large adsorbed molecule, far too high. The values on a finer k-mesh are single points on the same structures. Short launches in RPBE start each run, seed its spins, and print the charges of r²SCAN+rVV10's orbitals, which they then hold still. Their energies and forces, of which VASP can warn, aren't used.", "search": "Each slab was relaxed by DFT from the built lattice, with no search for rebuilt forms, so a lower form may exist."}, "known_errors": ["This sort of step missed our check against measurements. Against 6 measured segregation enthalpies on Si(001) and Ge(001), r²SCAN+rVV10 was off by 0.29 eV on average (53% of their mean size), and too low in 4. On the same structures the error was 0.30 eV (53%) in HSE06-D3(BJ), 0.26 eV (47%) in rev-vdW-DF2, 0.28 eV (51%) in RPBE. Of 9 differences over 0.3 eV between those cases, r²SCAN+rVV10 had the right sign in 8, and was off by 0.39 eV (72%) on average. The references are all one laboratory's, from growth that may not have reached equilibrium, and no compound was checked. These checks, and any counts of repeated searches, are from calculations in our DFT code, another code. On our DFT code's structures for 81 cases, VASP's barriers and energies differed from that code's by a mean 0.016 eV in r²SCAN+rVV10 (1.4% of their mean size), by 0.009 eV or less in HSE06-D3(BJ) and RPBE (under 1%), and by 0.031 eV in rev-vdW-DF2 (3%). In the 38 quickest of 64 cases that were repeated whole, r²SCAN+rVV10's values differed by a median 0.013 eV (1%). But three of those searches ended with another path or site, and had values up to fourfold, or 1.5 eV, apart.", "In our DFT code, a finer k-mesh moved barriers and reaction energies by under 0.01 eV on average (under 1%), and by 0.17 eV at most.", "Segregation energies can depend more on the k-mesh than that average, where the dopant gives a carrier. A dopant can also give its carrier to the surface's own states, and its energy then needn't have levelled off by the deep reference's layer. Those tests were in our DFT code.", "Energies are electronic ones, extrapolated to no smearing, with no zero-point, thermal or entropy terms and no spin–orbit coupling. They hold for this slab and coverage, and the slab's size wasn't varied for this case."], "doubts": ["Some of these results are doubtful; see the notes after them."], "values": [{"quantity": "segregation energy to the second atomic layer", "definition": "The neutral slab's energy with the N atom there, less that with it in the sixth atomic layer, so it's negative where the shallower site is favoured. There is one N atom to 98 Å² of the face, so neither state is the dilute bulk's. The polytype's hexagonal and cubic sites alternate with depth, so a value may include their difference.", "eV": {"r²SCAN+rVV10": -0.89, "HSE06-D3(BJ)": -1.06, "rev-vdW-DF2": -0.87, "RPBE": -0.84, "r²SCAN+rVV10 on a finer k-mesh": -0.89}, "agreement": "The slab's 3 methods with dispersion agree on the sign, and span 0.19 eV, or 21% of r²SCAN+rVV10's value. RPBE, without dispersion, has the same sign as r²SCAN+rVV10."}, {"quantity": "segregation energy to the fourth atomic layer", "definition": "As for the value before, at this site.", "eV": {"r²SCAN+rVV10": -0.09, "HSE06-D3(BJ)": -0.12, "rev-vdW-DF2": -0.1, "RPBE": -0.08, "r²SCAN+rVV10 on a finer k-mesh": -0.09}, "agreement": "The slab's 3 methods with dispersion agree on the sign, and span 0.03 eV. RPBE, without dispersion, has the same sign as r²SCAN+rVV10."}], "notes": ["HSE06-D3(BJ)'s exact exchange is on VASP's coarser grid (PRECFOCK = Fast). "], "states": {"about": "All of these are r²SCAN+rVV10's, unless a key names another method. An atom's number is its place in the cell, and a bonded neighbour is any atom within about 1.3 times the sum of the covalent radii, which at a saddle can be a mere contact. An atom's moment is that within its Voronoi cell. A slab's gap and edges are those of the whole thin slab at its k-points, surface states and underside included, so they aren't the material's own. Those points omit Γ, so they can overstate even the slab's gap, and serve only to compare states. The dipole is the whole cell's, and is positive where its positive end is on top. Bader's charges are from VASP's smooth valence density, in basins that critic2 found, and in tests lay up to 0.23 e from those of our DFT code (about 6% of Si's, and 10% of H's). ", "each": [{"state": "N in the second atomic layer", "formula": "Si₅₉C₆₀H₂₄N", "forms_relaxed_by_dft": 2, "bonded_neighbours_Å": {"N16": "C28 1.52, C1 1.53, C6 1.53"}, "bader_charges_e": {"N16": -0.86}, "moments_muB": {"cell": 1.0, "C4": 0.56, "N16": 0.2}, "gap_eV": {"r²SCAN+rVV10": 1.34, "HSE06-D3(BJ)": 2.04}, "band_edges_from_the_vacuum_eV": {"r²SCAN+rVV10": {"highest_filled": -3.17, "lowest_empty": -1.83}, "HSE06-D3(BJ)": {"highest_filled": -3.58, "lowest_empty": -1.54}}, "dipole_e_Å": 1.05, "positions_Å": "C1 3.64 0.26 17.93; C6 3.64 2.82 17.93; N16 4.17 1.54 17.27; C28 4.36 1.54 15.76"}, {"state": "N in the fourth atomic layer", "formula": "Si₅₉C₆₀H₂₄N", "forms_relaxed_by_dft": 2, "bonded_neighbours_Å": {"N42": "C54 1.58, C28 1.58, C29 1.58"}, "bader_charges_e": {"N42": -0.71}, "moments_muB": {"cell": 1.0, "C32": 0.5, "N42": 0.24}, "gap_eV": {"r²SCAN+rVV10": 1.11, "HSE06-D3(BJ)": 1.81}, "band_edges_from_the_vacuum_eV": {"r²SCAN+rVV10": {"highest_filled": -3.17, "lowest_empty": -2.06}, "HSE06-D3(BJ)": {"highest_filled": -3.6, "lowest_empty": -1.79}}, "dipole_e_Å": 1.06, "positions_Å": "C28 4.30 1.69 15.51; C29 1.97 3.03 15.51; N42 3.42 2.85 14.89; C54 3.52 3.01 13.32"}, {"state": "N in the sixth atomic layer", "formula": "Si₅₉C₆₀H₂₄N", "forms_relaxed_by_dft": 2, "bonded_neighbours_Å": {"N63": "C51 1.59, C54 1.59, C75 1.60"}, "bader_charges_e": {"N63": -0.7}, "moments_muB": {"cell": 1.0, "C49": 0.51, "N63": 0.25}, "gap_eV": {"r²SCAN+rVV10": 1.18, "HSE06-D3(BJ)": 1.88}, "band_edges_from_the_vacuum_eV": {"r²SCAN+rVV10": {"highest_filled": -3.12, "lowest_empty": -1.94}, "HSE06-D3(BJ)": {"highest_filled": -3.54, "lowest_empty": -1.66}}, "dipole_e_Å": 1.08, "positions_Å": "C51 1.08 1.59 13.02; C54 3.41 2.93 13.02; N63 2.52 1.79 12.38; C75 2.62 1.61 10.80"}]}, "notes_on_the_results": {"doubts": ["The slab is bonded otherwise in the state “N in the second atomic layer” than in “N in the sixth atomic layer” (C49–Si63 formed, and C4–N16 parted), so the energy between them includes that rebuilding.", "The slab is bonded otherwise in the state “N in the fourth atomic layer” than in “N in the sixth atomic layer” (C49–Si63 formed, and C32–N42 parted), so the energy between them includes that rebuilding.", "In the state “N in the second atomic layer”, C4–N16 has opened to 2.47 Å, so the dopant doesn't have all of that site's bonds.", "In the state “N in the fourth atomic layer”, C32–N42 has opened to 2.43 Å, so the dopant doesn't have all of that site's bonds."]}, "run_times": ["r²SCAN+rVV10 relaxation in VASP, with the learned potential PET-MAD choosing the steps, 6 runs (144 atoms): 1,005 to 2,947 s each on 32 vCPUs (AMD EPYC).", "r²SCAN+rVV10 single point in VASP, after a rough start in RPBE, 9 runs (144 atoms): 636 to 4,497 s each on 32 vCPUs (AMD EPYC, Intel Xeon).", "rev-vdW-DF2 single point in VASP, after a rough start in RPBE, 3 runs (144 atoms): 317 to 1,042 s each on 32 vCPUs (AMD EPYC, Intel Xeon).", "RPBE single point in VASP, after a rough start in RPBE, 3 runs (144 atoms): 361 to 518 s each on 32 vCPUs (AMD EPYC, Intel Xeon).", "HSE06-D3(BJ) single point in VASP, after a rough start in RPBE, 3 runs (144 atoms): 4,154 to 10,508 s each on 32 vCPUs (AMD EPYC)."]}